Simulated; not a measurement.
{"series": "A molecule parts over two of the surface's atoms (the etchant: Cl₂; the proton's relay: none; the earlier steps: 2 × Cl₂ on one cation; the atoms to which its halves are drawn: a cation and As)", "what_changes": "the surface and its site", "about": "These values are gathered from the members' own records, and the series may have further members that aren't given here. A pair of members is compared in the methods that have both. The methods disagree on it if two put it in opposite orders, each by more than any stated margin, and it's otherwise too close to tell if one is within that margin. Signs are counted likewise. A percentage is null where the mean size is within the margin. Agreement between methods doesn't show that they're right.", "quantities": [{"quantity": "the reaction energy, in eV", "methods_and_checks": ["Plane-wave PAW DFT on slabs in the DFT code, with no zero-point terms. A learned potential proposed the structures, r²SCAN+rVV10 converged them, and any other method is a single point on those. This sort of step hasn't been checked against measurements. Where 17 saddles from the same search were set against experiments, mostly for small molecules on silicon and metals, r²SCAN+rVV10's energy from the gas was off by 0.38 eV on average (70% of their mean size), and too low in 16. RPBE has no dispersion term, so can put a state that dispersion binds, as it does a large adsorbed molecule, far too high. The methods' agreement is therefore also counted without it."], "members": [{"member": "bare InAs(110); In and As", "note": "Its own record lists a doubt. Its path starts after some of the surface's atoms have changed their bonds, whose barrier wasn't calculated. It's to the lowest product found, which is at another bond or site than the path.", "r²SCAN+rVV10": -2.61, "HSE06-D3(BJ)": -2.61, "rev-vdW-DF2": -2.29, "RPBE": -1.68}, {"member": "bare In₀.₅Ga₀.₅As(110); In and As", "note": "Its own record lists a doubt. Its path also pulls a cation from its site. Its path ends as *InCl₂–Cl + Cl (on 1 As and 1 In), where Cl65 is shared with In53. It's to the lowest product found, which is at another bond or site than the path. The path's own is -1.98 eV in r²SCAN+rVV10, from a higher form of the surface. This value counts from a form of the surface 0.16 eV below the prepared one in r²SCAN+rVV10. ", "r²SCAN+rVV10": -2.61, "HSE06-D3(BJ)": -2.61, "rev-vdW-DF2": -2.35, "RPBE": -1.7}], "agreement": {"margin": 0.03, "all methods but RPBE": {"on_each_member's_sign": {"agree": 2, "disagree": 0}, "on_each_pair's_order": {"agree": 0, "disagree": 0, "too_close_to_tell": 1}}, "all methods": {"on_each_member's_sign": {"agree": 2, "disagree": 0}, "on_each_pair's_order": {"agree": 0, "disagree": 0, "too_close_to_tell": 1}}, "HSE06-D3(BJ) against r²SCAN+rVV10": {"on_each_member's_sign": {"agree": 2, "disagree": 0}, "on_each_pair's_order": {"agree": 0, "disagree": 0, "too_close_to_tell": 1}, "mean_difference": 0.0, "mean_absolute_difference_as_percent_of_the_mean_size": 0.0, "mean_absolute_difference_in_changes_between_members_as_percent_of_their_mean_size": null}, "rev-vdW-DF2 against r²SCAN+rVV10": {"on_each_member's_sign": {"agree": 2, "disagree": 0}, "on_each_pair's_order": {"agree": 0, "disagree": 0, "too_close_to_tell": 1}, "mean_difference": 0.29, "mean_absolute_difference_as_percent_of_the_mean_size": 11.1, "mean_absolute_difference_in_changes_between_members_as_percent_of_their_mean_size": null}, "RPBE against r²SCAN+rVV10": {"on_each_member's_sign": {"agree": 2, "disagree": 0}, "on_each_pair's_order": {"agree": 0, "disagree": 0, "too_close_to_tell": 1}, "mean_difference": 0.92, "mean_absolute_difference_as_percent_of_the_mean_size": 35.2, "mean_absolute_difference_in_changes_between_members_as_percent_of_their_mean_size": null}}}]}